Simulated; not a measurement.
{"formula": "La2MnIr3As4", "space_group": "P-4m2", "property": "electric field gradients and quadrupole couplings", "method": {"name": "r²SCAN", "program": "dft", "known_error": "These runs use the DFT code's usual PAW data, as the ground state did."}, "notes": ["The gradients are for atoms at rest. Vzz is the tensor's principal value of largest size. A coupling is the size of eQVzz/h, for the isotope's tabulated quadrupole moment Q (Stone, IAEA, INDC(NDS)-0833, 2021). A site's number counts its element's sites in the structure's order.", "Spin–orbit coupling is left out, which can move the gradients at and beside Ir. In our tests it moved some heavy elements' by next to nothing, and Bi's in Bi₂Se₃ by over half.", "The remaining notes are on the crystal's structure and ground state.", "r²SCAN can give a metal moments that are too large, or that the real one lacks, and can choose the wrong order."], "caution": "Some of these results are doubtful; see the notes after them.", "structure": {"cell": {"a": 4.348, "c": 10.078}, "sites": [["La", "2g", 0, 0.5, 0.2582], ["Mn", "1a", 0, 0, 0], ["Ir", "1b", 0.5, 0.5, 0], ["Ir", "2g", 0, 0.5, 0.6134], ["As", "1c", 0.5, 0.5, 0.5], ["As", "1d", 0, 0, 0.5], ["As", "2g", 0, 0.5, 0.8618]], "relaxed_in": "r²SCAN", "starting_structure": "a calculated one from the Alexandria database"}, "values": {"sites": {"La": {"Vzz_1e21_V_per_m2": 1.6, "asymmetry": 0.58, "isotope": "139La", "quadrupole_coupling_size_MHz": 7.96, "highest_NQR_line_MHz": 1.65}, "Mn": {"Vzz_1e21_V_per_m2": 0.45, "asymmetry": 0.21, "isotope": "55Mn", "quadrupole_coupling_size_MHz": 3.58, "highest_NQR_line_MHz": 1.06}, "Ir1": {"Vzz_1e21_V_per_m2": -6.76, "asymmetry": 0.05, "Vzz_axis": "along c", "isotope": "191Ir", "quadrupole_coupling_size_MHz": 133, "highest_NQR_line_MHz": 66.7}, "Ir2": {"Vzz_1e21_V_per_m2": -8.9, "asymmetry": 0.35, "Vzz_axis": "along c (towards a neighbouring As)", "isotope": "191Ir", "quadrupole_coupling_size_MHz": 176, "highest_NQR_line_MHz": 89.5}, "As1": {"Vzz_1e21_V_per_m2": -6.11, "asymmetry": 0.03, "isotope": "75As", "quadrupole_coupling_size_MHz": 45.9, "highest_NQR_line_MHz": 23.0}, "As2": {"Vzz_1e21_V_per_m2": -6.11, "asymmetry": 0.06, "isotope": "75As", "quadrupole_coupling_size_MHz": 45.9, "highest_NQR_line_MHz": 23.0}, "As3": {"Vzz_1e21_V_per_m2": -5.38, "asymmetry": 0.25, "isotope": "75As", "quadrupole_coupling_size_MHz": 40.5, "highest_NQR_line_MHz": 20.5}}}, "ground_state": {"method": "r²SCAN", "program": "dft", "energy_above_hull_meV_per_atom": 85, "magnetic_order": "antiferromagnetic"}, "notes_on_the_results": {"notes": ["By Löwdin's projections in the DFT code, Ir1's d orbitals hold 8.19 electrons, and dxy + dx²−y² − (dxz + dyz)/2 − dz² is −0.01, with z along the axis of Vzz; Ir2's d orbitals hold 8.08 electrons, and dxy + dx²−y² − (dxz + dyz)/2 − dz² is −0.13, with z along the axis of Vzz. These counts move charge from anions to cations, so they compare only between sites with like neighbours, and to about 0.03 electron. A positive imbalance makes Vzz more positive, but uneven p orbitals, which aren't counted, often outweigh it.", "The gradient at Ir1 and Ir2 is less sure than the known error says.", "At La, Mn, As1, As2 and As3, a coarser mesh of k-points may change the gradient by up to a quarter, or by 0.04 × 10²¹ V/m² where it is small.", "The gradients are those of the magnetic state, whose order, uneven filling of the orbitals or slight distortion can give a site a gradient or an asymmetry that the structure's symmetry forbids. Where it makes a site's atoms differ, the largest is given. Vzz runs from −8.90 to −7.68 at Ir2 and from +1.50 to +1.60 at La. An NQR line leaves out the hyperfine field of that order, which would split it."]}, "run_times": {"this_property": ["r²SCAN single point with electric field gradients (20 atoms, 528 k-points, spin-polarised): 3.2 min on 16 vCPUs (Intel Xeon).", "r²SCAN single point with electric field gradients on a coarser k-mesh as a check (20 atoms, 240 k-points, spin-polarised): 5.4 min on 16 vCPUs (Intel Xeon).", "r²SCAN single point (20 atoms, 240 k-points, spin-polarised): 83 s on 16 vCPUs (AMD EPYC).", "Together these used 2.7 vCPU-hours."]}}